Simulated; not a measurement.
{"material": "amorphous In₉₅Zr₅ oxide", "family": "amorphous oxide semiconductors", "design": {"base": "In", "second": "Zr", "second_percent": 5, "third": null, "third_percent": 0, "fourth": null, "fourth_percent": 0}, "nominal_atomic_percent": {"In": 37.62, "O": 60.4, "Zr": 1.98}, "method": "One cell of this glass, which learned potentials quenched from the melt and DFT then relaxed. One cell's values scatter about the glass's. Springs kept the hot anions from pairing. So fast a quench leaves more disorder than a real glass has, and the composition may really crystallise or unmix. VASP then calculated the cells in r²SCAN+rVV10 at one k-point, without spin. A cell counts as relaxed if no force is over 0.15 eV/Å. A learned potential proposes how the ions follow a strain or a field, and directions in which it slides are pinned. That can leave one cell's modulus a fifth too high. The moduli are Voigt's averages, an upper bound. Neighbours are counted within 1.32 times the cation's usual distance to its three nearest anions, and their means are over the cations. The mean bond length averages each kind of bond's median. The formation energy is from the elements' crystals and molecules, whose runs had their own cutoff and k-meshes, with no correction. The electrons' responses are plain r²SCAN's. The spectrum is of independent electrons on a finer mesh, with the empty bands raised by HSE06's shift. Tauc's line is fitted where α is 30,000 to 200,000 per cm, and no gap is given where it ends well below the cells' lowest transitions. The index is at 633 nm, from ε∞ in a finite field, with that spectrum's dispersion.", "check_against_measurements": {"summary": "Against measurements on dense films and bulk glasses of oxides and oxynitrides, this method's mean error, and its root-mean-square error in a change, were: density 1% low and 5% (45 cases); Young's modulus 18% low and 21% (29 cases); index 1% high and 3% (34 cases); dielectric constant κ 3% low and 37% (76 cases); Tauc gap 13% low and 23% (31 cases, and 1 with no value). Over amorphous materials of all sorts, they were 1% high and 2% for 50 bond lengths, and 1% high and 13% for 53 coordination numbers. No formation energy or thermal conductivity was compared.", "properties": {"density": {"bar": "met", "least_change_taken_as_resolved": "12%"}, "Young's modulus": {"bar": "missed, with an error in a change of 21% (23% among films), against a bar of 11% and 64% for predicting no change", "least_change_taken_as_resolved": "26%"}, "refractive index": {"bar": "missed, with an error in a change of 4.1% among films, against a bar of 3.5% and 19% for predicting no change", "least_change_taken_as_resolved": "7%"}, "dielectric constant κ": {"bar": "missed, with an error in a change of 37% (45% among films), against a bar of 15% and 90% for predicting no change", "least_change_taken_as_resolved": "57%"}, "mean bond length": {"bar": "missed, with an error in a change of 2.7% among films, against a bar of 2% and 22% for predicting no change", "least_change_taken_as_resolved": "4%"}, "mean coordination number": {"bar": "missed, with an error in a change of 13% (15% among films), against a bar of 10% and 69% for predicting no change", "least_change_taken_as_resolved": "17%"}}}, "atoms_in_the_cell": {"In": 38, "O": 61, "Zr": 2}, "density_g_per_cm3": 6.911, "youngs_modulus_gpa": 115.909, "mean_coordination": 5.725, "mean_bond_length_angstrom": 2.165, "formation_energy_ev_per_atom": -1.903, "bulk_modulus_gpa": 125.808, "shear_modulus_gpa": 43.043, "failures": [], "structure_from_the_learned_potential": {"cubic_cell_side_angstrom": 11.001, "positions_angstrom": {"In": [[6.434, 8.233, 4.947], [0.95, 4.955, 5.985], [1.452, 9.395, 4.058], [7.468, 9.798, 2.054], [10.358, 0.57, 1.796], [3.332, 6.301, 4.464], [2.584, 1.725, 7.144], [0.941, 2.122, 4.241], [1.477, 4.089, 1.889], [4.016, 6.5, 10.757], [9.614, 9.333, 9.873], [5.854, 9.338, 10.379], [9.324, 4.529, 8.817], [0.525, 1.517, 10.106], [9.514, 7.591, 6.528], [9.25, 3.999, 1.659], [6.533, 5.425, 3.397], [9.664, 7.008, 3.266], [7.516, 6.604, 0.234], [0.88, 9.97, 7.254], [9.857, 1.849, 7.018], [3.932, 5.545, 7.274], [4.191, 9.112, 7.351], [7.894, 1.255, 10.574], [7.048, 2.057, 3.406], [5.755, 3.502, 0.518], [6.195, 3.108, 7.312], [4.343, 8.585, 2.324], [4.365, 10.99, 4.569], [8.723, 4.643, 5.563], [1.207, 7.225, 8.719], [1.269, 7.242, 1.481], [3.423, 0.959, 1.58], [1.562, 4.181, 9.174], [6.681, 6.951, 8.018], [7.194, 10.571, 7.349], [4.601, 1.193, 9.563], [9.398, 10.381, 4.586]], "O": [[2.537, 7.734, 3.287], [2.603, 5.664, 1.109], [4.599, 1.869, 7.592], [4.08, 2.399, 0.192], [2.545, 2.481, 2.722], [4.504, 4.793, 5.344], [5.575, 10.111, 6.001], [2.959, 1.678, 5.104], [7.484, 2.714, 1.356], [0.212, 0.184, 3.718], [2.437, 0.937, 9.097], [10.568, 8.383, 8.108], [10.795, 9.128, 5.571], [5.201, 4.066, 2.623], [8.519, 5.986, 7.534], [8.51, 0.01, 8.92], [2.094, 4.507, 4.168], [5.762, 5.497, 0.11], [5.057, 7.715, 9.268], [9.274, 9.942, 0.854], [5.146, 7.026, 3.59], [5.786, 9.68, 3.426], [8.132, 6.073, 2.138], [0.673, 0.921, 6.554], [7.505, 6.3, 5.0], [5.012, 1.411, 3.1], [6.598, 10.953, 0.49], [8.36, 8.699, 3.807], [0.695, 8.146, 10.61], [2.696, 9.855, 5.871], [0.301, 10.546, 9.341], [5.95, 2.579, 5.197], [1.328, 0.254, 0.777], [5.743, 4.996, 8.073], [6.215, 8.203, 1.113], [8.754, 4.907, 10.72], [8.31, 3.336, 7.219], [2.817, 5.897, 9.145], [2.371, 3.824, 7.291], [7.675, 8.572, 6.771], [3.961, 10.587, 10.923], [6.461, 2.427, 9.582], [3.112, 10.333, 2.96], [10.273, 6.143, 5.178], [10.794, 2.728, 2.51], [7.841, 8.032, 9.74], [5.06, 7.387, 6.551], [8.429, 0.504, 3.054], [10.855, 5.571, 2.034], [9.761, 1.796, 0.198], [0.054, 8.442, 2.706], [3.129, 8.278, 0.583], [8.538, 0.559, 6.055], [1.227, 3.329, 10.927], [2.262, 6.575, 6.365], [5.486, 10.399, 8.618], [10.653, 3.316, 5.573], [2.423, 8.999, 8.505], [0.186, 5.468, 8.166], [10.681, 2.849, 8.658], [8.152, 3.858, 3.708]], "Zr": [[2.087, 9.864, 10.447], [4.13, 3.18, 4.133]]}}, "structure_relaxed_by_dft": {"cubic_cell_side_angstrom": 10.988, "positions_angstrom": {"In": [[6.429, 8.233, 4.935], [0.943, 4.946, 5.984], [1.444, 9.389, 4.05], [7.457, 9.786, 2.043], [10.342, 0.58, 1.799], [3.329, 6.31, 4.466], [2.589, 1.706, 7.137], [0.937, 2.117, 4.25], [1.473, 4.087, 1.895], [4.015, 6.487, 10.753], [9.602, 9.325, 9.849], [5.858, 9.311, 10.353], [9.311, 4.514, 8.811], [0.531, 1.514, 10.101], [9.495, 7.572, 6.515], [9.24, 3.987, 1.66], [6.523, 5.428, 3.397], [9.649, 6.998, 3.269], [7.523, 6.605, 0.233], [0.879, 9.949, 7.241], [9.833, 1.819, 7.037], [3.92, 5.543, 7.274], [4.18, 9.099, 7.337], [7.898, 1.259, 10.558], [7.042, 2.049, 3.406], [5.748, 3.5, 0.512], [6.184, 3.105, 7.303], [4.333, 8.587, 2.315], [4.362, 0.004, 4.564], [8.723, 4.616, 5.555], [1.193, 7.206, 8.718], [1.257, 7.23, 1.479], [3.412, 0.959, 1.576], [1.566, 4.16, 9.158], [6.67, 6.935, 7.996], [7.178, 10.569, 7.33], [4.611, 1.176, 9.557], [9.389, 10.365, 4.578]], "O": [[2.525, 7.731, 3.283], [2.622, 5.658, 1.132], [4.603, 1.844, 7.582], [4.072, 2.397, 0.181], [2.537, 2.479, 2.718], [4.508, 4.798, 5.341], [5.572, 10.102, 5.983], [2.958, 1.678, 5.098], [7.474, 2.711, 1.354], [0.216, 0.184, 3.719], [2.441, 0.923, 9.093], [10.547, 8.368, 8.095], [10.784, 9.105, 5.558], [5.188, 4.074, 2.608], [8.506, 5.973, 7.536], [8.523, 0.048, 8.874], [2.104, 4.499, 4.174], [5.773, 5.494, 0.103], [5.041, 7.692, 9.245], [9.253, 9.949, 0.838], [5.14, 7.028, 3.583], [5.78, 9.687, 3.409], [8.121, 6.069, 2.137], [0.67, 0.916, 6.549], [7.51, 6.296, 5.004], [5.004, 1.422, 3.088], [6.593, 10.938, 0.468], [8.344, 8.687, 3.798], [0.663, 8.129, 10.599], [2.693, 9.853, 5.871], [0.297, 10.535, 9.327], [5.94, 2.578, 5.191], [1.326, 0.249, 0.782], [5.733, 4.989, 8.064], [6.195, 8.185, 1.112], [8.779, 4.929, 10.719], [8.294, 3.314, 7.217], [2.811, 5.881, 9.146], [2.377, 3.809, 7.28], [7.665, 8.567, 6.767], [3.967, 10.558, 10.919], [6.462, 2.43, 9.56], [3.099, 10.325, 2.962], [10.268, 6.125, 5.17], [10.775, 2.728, 2.524], [7.819, 8.046, 9.729], [5.05, 7.378, 6.528], [8.425, 0.5, 3.043], [10.845, 5.568, 2.039], [9.756, 1.819, 0.204], [0.04, 8.442, 2.7], [3.105, 8.267, 0.579], [8.518, 0.559, 6.029], [1.227, 3.331, 10.922], [2.254, 6.577, 6.364], [5.481, 10.378, 8.598], [10.634, 3.301, 5.584], [2.416, 8.977, 8.499], [0.185, 5.45, 8.153], [10.674, 2.84, 8.652], [8.139, 3.853, 3.701]], "Zr": [[2.084, 9.844, 10.434], [4.119, 3.19, 4.12]]}}, "run_times": ["melt and quench on the learned potential PET-MAD-S 1.6 (with VASP's single points, to correct its pressure), 6 runs (101 atoms): 3,527 to 7,178 s each on 16 vCPUs (AMD EPYC).", "r²SCAN+rVV10 relaxation in VASP, 5 runs (101 atoms): 520 to 3,182 s each on 16 vCPUs (AMD EPYC, Intel Xeon).", "r²SCAN response to a field in VASP, 3 runs (101 atoms): 2,522 to 2,915 s each on 16 vCPUs (AMD EPYC).", "r²SCAN+rVV10 force constants in VASP, 3 runs (101 atoms): 756 to 1,327 s each on 16 vCPUs (AMD EPYC, Intel Xeon).", "r²SCAN+rVV10 elastic constants in VASP, 5 runs (101 atoms): 1,521 to 3,841 s each on 16 vCPUs (AMD EPYC, Intel Xeon).", "HSE06 levels in VASP, 3 runs (101 atoms): 349 to 399 s each on 16 vCPUs (AMD EPYC, Intel Xeon).", "r²SCAN optical spectrum in VASP, 3 runs (101 atoms): 1,008 to 2,140 s each on 16 vCPUs (AMD EPYC, Intel Xeon)."]}